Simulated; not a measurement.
{"formula": "CuInHfSe3", "space_group": "Cmcm", "property": "refractive index and optical absorption", "method": {"name": "r²SCAN by independent particles, moved to HSE06's gap, without excitons, local fields, phonons or spin–orbit coupling", "program": "dft", "known_error": "In our tests on 54 crystals with direct gaps over 1.2 eV, it missed the refractive index measured below the gap by 3% on average, while Abbe numbers were about a quarter too high, and absorption near the edge was often only half the measured."}, "notes": ["The onsets share the error of HSE06's gap. In our tests on nine compounds of Cu with an early transition metal, HSE06 was usually too wide, by 0.3 eV on average, and in two such oxides of Ag it was within 0.25.", "The remaining notes are on the crystal's structure and ground state.", "r²SCAN puts Cu's and Ag's filled d levels too high, so such a compound's gap is typically 0.6 to 1.1 eV too narrow, and can close."], "caution": "Some of these results are doubtful; see the notes after them.", "structure": {"cell": {"a": 3.826, "b": 14.474, "c": 10.104}, "sites": [["Cu", "4c", 0, 0.4624, 0.25], ["In", "4c", 0, 0.747, 0.25], ["Hf", "4a", 0, 0, 0], ["Se", "4c", 0, 0.0669, 0.25], ["Se", "8f", 0, 0.3731, 0.0497]], "relaxed_in": "r²SCAN", "starting_structure": "a calculated one from the Open Quantum Materials Database"}, "values": {"refractive_index_at_long_wavelengths": 3.36, "electronic_permittivity": 11.3, "refractive_index_at_589_nm": 3.91, "refractive_index_at_589_nm_by_polarisation": {"along a": 3.81, "along b": 3.63, "along c": 4.25}, "birefringence_at_long_wavelengths": 0.193, "birefringence_at_589_nm": 0.62, "abbe_number": null, "onset_of_direct_absorption_at_1_per_μm_eV": 1.24, "onset_above_band_gap_eV": 0.09, "onset_of_direct_absorption_at_10_per_μm_eV": 2.26, "direct_absorption_at_589_nm_per_μm": 6.4, "efficiency_of_an_ideal_solar_cell_0.5_μm_thick_by_direct_absorption_percent": 30.4}, "ground_state": {"method": "r²SCAN", "program": "dft", "energy_above_hull_meV_per_atom": 74, "magnetic_order": "none"}, "notes_on_the_results": {"notes": ["Every transition is moved up by 0.40 eV, which makes the least direct gap 1.14 eV, as in HSE06. That is also its band gap.", "The transition across r²SCAN's least direct gap, at Γ, is weak: its Kane energy 2|p|²/m is 0.47 eV, as a mean over polarisations (0.00 along a, 0.00 along b and 1.4 along c). The first transition at that point whose mean Kane energy is 1 eV or more lies 0.99 eV higher.", "Some polarisation reaches 1 per μm at 1.20 eV, and at 1.32 eV all of them do, a spread of 0.13 eV. By axis, it is first reached at 1.23 eV along a, 1.32 eV along b and 1.20 eV along c.", "Up to 8 eV, the mean ε₂, smoothed by 0.1 eV, has a peak of 18 at 3.0 eV.", "Light of 589 nm lies above the direct gap, so the index there is the real part of a complex one, which we haven't tested and which can change fast with the wavelength. The mean index rises by 0.8628 from 656 to 486 nm, for an Abbe number of 3.4, which doesn't count, since the crystal absorbs at or near those wavelengths.", "Sunlight (AM1.5G) offers 42.7 mA/cm² above the band gap of 1.14 eV, of which a film 500 nm thick on a mirror, with no reflection at its front, absorbs 38.9. With only the radiative loss of a perfect absorber with that gap, a film's efficiency would be 30.4%."]}, "run_times": {"this_property": ["HSE06 single point with band energies (12 atoms, 81 k-points, bands at 6 k-points): 39 s on 16 vCPUs (AMD EPYC).", "HSE06 single point (12 atoms, 81 k-points): 41 s on 16 vCPUs (AMD EPYC).", "r²SCAN single point with independent-particle optics (12 atoms, 120 k-points, 60-point k-mesh for the optics, 169 bands, k·p interpolation between the k-points): 99 s on 4 vCPUs (AMD EPYC).", "r²SCAN single point with independent-particle optics (12 atoms, 120 k-points, 1 k-point for the optics, 28 empty bands): 38 s on 4 vCPUs (AMD EPYC).", "Together these used 30 vCPU-minutes."]}}